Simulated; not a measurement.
{"formula": "AgAuO2", "space_group": "P2_1/c", "property": "self-trapping of a carrier as a small polaron", "of": {"carrier": "hole"}, "method": {"name": "r²SCAN supercell at one k-point, searched from several distortions in PBEsol, with the carrier's self-interaction avoided by taking its energy from an orbital of the distorted, neutral cell and its forces from a run with a twentieth of it", "program": "VASP 6.6.1, with our DFT code for the permittivities", "known_error": "In 34 cases in oxides and halides, of which only three were free holes, it agreed with measurement on whether a carrier traps itself."}, "notes": ["A starting distortion around a single atom was calculated for Ag and O, and for no other element.", "The values leave out spin–orbit coupling.", "The remaining notes are on the crystal's structure and ground state.", "r²SCAN puts Cu's and Ag's filled d levels too high, so such a compound's gap is typically 0.8 to 1.5 eV too narrow, and can close."], "caution": "The crystal's structure or ground state is in some doubt; see the notes after the results.", "structure": {"cell": {"a": 5.663, "b": 3.852, "c": 5.478, "beta": 104.6}, "sites": [["Ag", "2a", 0, 0, 0], ["Au", "2d", 0.5, 0, 0.5], ["O", "4e", 0.3021, 0.2062, 0.7202]], "relaxed_in": "r²SCAN", "starting_structure": "a calculated one from the Materials Project"}, "values": {"trapping_energy_eV": 0.0}, "ground_state": {"method": "r²SCAN", "program": "our DFT code", "energy_above_hull_meV_per_atom": 0, "magnetic_order": "none"}, "notes_on_the_results": {"notes": ["The supercell has 64 atoms, and its images lie 10.3 Å apart. In that cell, at one mean-value k-point, away from Γ, VASP relaxed five starting distortions with PBEsol, in which none bound the hole, and then the likeliest of them with r²SCAN. In r²SCAN, at that k-point, the undistorted cell's highest filled orbital is 43% on Ag, 33% on O and 24% on Au, counting only what lies within spheres about the atoms.", "No self-trapped hole was found. From the likeliest starting structure it spread too far to count as localised in both functionals, even when the forces that it exerts on the atoms were artificially increased. So the trapping energy is given as 0. A large polaron, wider than the cell, isn't ruled out.", "The remaining notes are on the crystal's structure and ground state.", "Only estimates put some other structures of this formula higher, so one may still be lower. They rest partly on a stored DFT result in VASP's r²SCAN, shifted by a fit to the scale of our DFT code's r²SCAN, and partly on a structure that a learned potential relaxed, and DFT didn't."]}, "run_times": {"this_property": ["Our DFT code, r²SCAN single point (8 atoms, 90 k-points): 6 s on 4 vCPUs (AMD EPYC).", "Our DFT code, r²SCAN DFPT Γ-point phonons, permittivity and Born charges with their ground state (8 atoms, 210 k-points, further k-points of its own for the field's response): 49 s on 16 vCPUs (AMD EPYC)."]}}